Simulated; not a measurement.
{"formula": "C2H14F4N2O2V", "space_group": "P-1", "property": "magnetic ground state among collinear orders", "method": {"name": "r²SCAN+U+rVV10 (U = 1 eV on V)", "program": "dft", "known_error": "On oxides and halides with a U in our tests, it told rightly whether a magnet has a net moment or is an antiferromagnet in 158 of 184, missed measured ordered moments by 0.3 μB on average, and gave an order to 10 of 11 that really have none. Its competing phases and elements may have used any of our builds. Put on one zero, their energies agreed within 0.13 meV per atom in nine of ten, but about one magnetic run in fifty ended in another state."}, "notes": ["The moments are spins alone, and a site's is that within a sphere whose radius is about 0.4 of its atom's shortest bond.", "A label such as O1 counts that element's sites, in the structure's order.", "A U can give moments to a compound with one d electron that really has none, as it does the metal SrVO₃, and VO₂, whose ions really pair."], "caution": "Some of these results are doubtful; see the notes after them.", "structure": {"cell": {"a": 6.875, "b": 7.689, "c": 7.846, "alpha": 111.1, "beta": 90.63, "gamma": 90.76}, "sites": [["N", "2i", 0.2217, 0.3167, 0.0391], ["N", "2i", 0.2575, 0.7928, 0.3989], ["H", "2i", 0.1274, 0.7196, 0.3586], ["H", "2i", 0.145, 0.3772, 0.4252], ["H", "2i", 0.1672, 0.0693, 0.537], ["H", "2i", 0.156, 0.0374, 0.8755], ["H", "2i", 0.1284, 0.3199, 0.1413], ["H", "2i", 0.1486, 0.3661, 0.9506], ["H", "2i", 0.1593, 0.9922, 0.2933], ["H", "2i", 0.3009, 0.7822, 0.5208], ["H", "2i", 0.3858, 0.1257, 0.8352], ["H", "2i", 0.3583, 0.7208, 0.3041], ["H", "2i", 0.3528, 0.0685, 0.0329], ["H", "2i", 0.3399, 0.4042, 0.0946], ["H", "2i", 0.3747, 0.3727, 0.4175], ["H", "2i", 0.3843, 0.0492, 0.412], ["V", "2i", 0.2555, 0.6072, 0.7828], ["C", "2i", 0.2404, 0.9888, 0.4117], ["C", "2i", 0.2831, 0.1232, 0.9385], ["O", "2i", 0.239, 0.7209, 0.9983], ["O", "2i", 0.2644, 0.4483, 0.4777], ["F", "2i", 0.0473, 0.7283, 0.6985], ["F", "2i", 0.0698, 0.4066, 0.7604], ["F", "2i", 0.4406, 0.7555, 0.7067], ["F", "2i", 0.4638, 0.4444, 0.7891]], "relaxed_in": "r²SCAN+U+rVV10 (U = 1 eV on V)", "starting_structure": "a measured one from the Crystallography Open Database"}, "values": {"magnetic_order": "ferromagnetic", "kind_of_order_is_decided_in_this_method": false, "net_moment_μB_per_formula_unit": 1.0, "magnetisation_T": 0.06, "site_moments_μB": {"V": 0.73, "O1": -0.12}}, "ground_state": {"method": "r²SCAN+U+rVV10", "program": "dft", "energy_above_hull_meV_per_atom": 61}, "notes_on_the_results": {"notes": ["The lowest orders that were compared lie within 1 meV per magnetic atom of each other, so in this method the crystal would order only below about 10 K, if at all, unless other pairs of spins couple more strongly.", "Its volume ends 6% smaller than in the measured structure from which it began. The calculation leaves out thermal and zero-point expansion.", "The magnetic order is undecided, since the lowest states are too close to rank with confidence. One of them has opposed spins and no net moment, and the values are for another.", "This is the lowest state found from 17 collinear starts. The gap depends on the order: in r²SCAN+U+rVV10 and on the same k-points, another state, with opposed spins and no net moment, has a gap that is 0.07 eV wider.", "The electrons with a U may settle in several states, and this is the lowest that a search found in this cell."]}}